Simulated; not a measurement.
{"formula": "Sc4Pd2Ga5", "space_group": "P2/m", "property": "relaxed structure and formation energy", "method": {"name": "r²SCAN", "program": "dft", "known_error": "On alloys and other crystals with few anions or none in our tests, it missed measured formation enthalpies by 0.05 eV per atom and volumes by 1.5% on average. Its competing phases and elements may have used any of our builds. Put on one zero, their energies agreed within 0.13 meV per atom in nine of ten, but about one magnetic run in fifty ended in another state."}, "notes": ["The hull is built from a list of measured and predicted phases of these elements, in the same method. Most of those were relaxed by a learned potential and then loosely by DFT, which in a few left the potential's cell as it was.", "In our tests the cohesive energies of 22 transition metals missed by 0.4 eV per atom on average, and a compound carries its elements' errors in proportion.", "The states at the Fermi level are averaged over about 0.1 eV.", "A label such as Sc1 counts that element's sites, in the structure's order.", "The formation energy is relative to hcp Sc (ferromagnetic in r²SCAN, unlike the real metal; the moments lower that metal by about 40 meV per Sc atom), fcc Pd (ferromagnetic in r²SCAN, unlike the real metal; the moments lower that metal by about 10 meV per Pd atom) and α-Ga.", "Our list of phases has no other structure of this formula, so none was compared."], "values": {"formation_energy_eV_per_atom": -0.691, "energy_above_hull_meV_per_atom": 121, "cohesive_energy_eV_per_atom": 4.19, "band_gap_eV": 0.0, "states_at_fermi_level_per_eV_per_atom": 0.51, "unenhanced_sommerfeld_coefficient_mJ_per_K2_per_mol_of_atoms": 1.21, "density_g_per_cm3": 6.17, "volume_Å3_per_atom": 18.12, "magnetic_order": "none", "dimensions_of_bonding": 3, "is_polar": false, "nearest_neighbours_Å": {"Pd–Ga": 2.62, "Ga–Ga": 2.66, "Sc–Pd": 2.71}, "neighbours": {"Sc1": "4 Pd (2 at 2.82 and 2 at 2.83 Å), 6 Ga (2 at 2.96 and 4 at 3.03 Å) and 3 Sc (2 at 3.21 and 1 at 3.43 Å)", "Sc2": "2 Pd at 2.71 Å, 8 Ga (2 at 2.92, 4 at 2.97 and 2 at 3.07 Å) and 3 Sc (2 at 3.21 and 1 at 3.33 Å)", "Pd": "2 Ga at 2.62 Å, 3 Pd (1 at 2.71 and 2 at 3.21 Å) and 6 Sc (2 at 2.71, 2 at 2.82 and 2 at 2.83 Å)", "Ga1": "6 Ga (2 at 2.66, 2 at 2.71 and 2 at 3.21 Å) and 4 Sc at 2.92 Å", "Ga2": "1 Pd at 2.62 Å, 4 Ga (1 at 2.71, 1 at 2.72 and 2 at 3.21 Å) and 6 Sc (2 at 2.96, 2 at 3.03 and 2 at 3.07 Å)", "Ga3": "1 Pd at 2.62 Å, 4 Ga (1 at 2.66, 1 at 2.72 and 2 at 3.21 Å) and 6 Sc (4 at 2.97 and 2 at 3.03 Å)"}, "lowest_mixture_of_other_formulas": [{"formula": "Sc3PdGa5", "space_group": "P-62m", "share_of_atoms": 0.409, "formation_energy_eV_per_atom": -0.79, "structure_is_by_analogy": true}, {"formula": "ScPdGa", "space_group": "Pnma", "share_of_atoms": 0.409, "formation_energy_eV_per_atom": -0.892, "structure_is_from": "the Materials Project"}, {"formula": "ScGa", "space_group": "Cmcm", "share_of_atoms": 0.182, "formation_energy_eV_per_atom": -0.683, "structure_is_from": "the Materials Project"}], "energy_above_that_mixture_meV_per_atom": 121}, "structure": {"cell": {"a": 6.906, "b": 3.212, "c": 9.015, "beta": 94.51}, "sites": [["Sc", "2m", 0.243, 0, 0.5574], ["Sc", "2m", 0.3289, 0, 0.1198], ["Pd", "2n", 0.4301, 0.5, 0.3553], ["Ga", "1b", 0, 0.5, 0], ["Ga", "2n", 0.0521, 0.5, 0.3015], ["Ga", "2n", 0.3094, 0.5, 0.8414]], "relaxed_in": "r²SCAN", "before_relaxation": {"source": "a guess, made by putting other elements into a known structure and scaling its cell", "space_group": "P2/m", "cell": {"a": 7.241, "b": 3.176, "c": 8.949, "beta": 94.61}, "sites": [["Sc", "2m", 0.2832, 0, 0.5683], ["Sc", "2m", 0.3076, 0, 0.1455], ["Pd", "2n", 0.4214, 0.5, 0.3624], ["Ga", "1b", 0, 0.5, 0], ["Ga", "2n", 0.0396, 0.5, 0.3317], ["Ga", "2n", 0.3454, 0.5, 0.8613]]}}, "notes_on_the_results": {"notes": ["DFT reaches this structure both by itself and after a learned potential has taken the relaxation's first steps. No distortion of lower symmetry was looked for, except any that an order of spins or orbitals brings, so the crystal may be unstable against one.", "No lower state came from starting with parallel or opposed spins."]}, "run_times": {"relaxation_and_ground_state": ["The learned potential PET-MAD, first guess at the structure, which DFT may not use (11 atoms): 17 s on 4 vCPUs (AMD EPYC).", "r²SCAN single point, 6 runs (11 atoms): from 14 s (168 k-points, light settings) to 21 s (48 k-points, spin-polarised) on 4 vCPUs (AMD EPYC), summing to 1.7 min.", "r²SCAN single point, 9 runs: from 6 s (11 atoms, 160 k-points, spin-polarised, light settings) to 28 s (22 atoms, 100 k-points, spin-polarised, light settings) on 16 vCPUs (AMD EPYC), summing to 1.9 min.", "r²SCAN relaxation, 2 runs (11 atoms): 7 s (72 k-points, 6 steps) and 13 s (192 k-points, 5 steps) on 16 vCPUs (AMD EPYC).", "r²SCAN single point with band energies (11 atoms, 240 k-points, bands at 324 k-points): 16 s on 16 vCPUs (AMD EPYC).", "Together these used 48 vCPU-minutes."]}}